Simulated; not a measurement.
{"formula": "Rb2AgVS4", "space_group": "Fddd", "property": "surface energy and band edges", "of": {"face": "(0 1 0)", "termination": "2 S, with Rb2AgV at 1.30 Å beneath it as cut"}, "method": {"name": "r²SCAN+rVV10 on a slab, with HSE06 for the band edges that are marked so", "program": "dft", "known_error": "In our tests on ten faces, ionisation energies were on average 0.4 eV off in HSE06 and 0.8 in r²SCAN, and up to 1.1 and 1.7 too low (MgO), and seven faces' affinities 0.3 and 0.4 eV off on average, and up to 0.9 and 1.2; the surface energy is untested."}, "notes": ["The band edges are the crystal's own, and leave out the face's states in the gap.", "The cut breaks 18.1 Rb–S (3.33 to 3.76 Å) bonds per nm², for the two new faces together.", "The slab is bare and stoichiometric. A learned potential (PET-OMat) chose its cut and starting positions, from which r²SCAN+rVV10 relaxed it, with its middle held. A reconstruction may have been missed.", "The remaining notes are on the crystal's structure and ground state.", "r²SCAN+rVV10 puts Cu's and Ag's filled d levels too high, so such a compound's gap is typically 0.6 to 1.1 eV too narrow, and can close."], "structure": {"origin_choice": 2, "cell": {"a": 5.784, "b": 13.261, "c": 22.892}, "sites": [["Rb", "16g", 0.125, 0.125, 0.4439], ["Ag", "8a", 0.125, 0.125, 0.125], ["V", "8b", 0.125, 0.125, 0.625], ["S", "32h", 0.0796, 0.2773, 0.9309]], "relaxed_in": "r²SCAN+rVV10", "starting_structure": "a measured one from the Crystallography Open Database", "slab": {"atoms": 48, "thickness_A": 19.9, "surface_cell": {"a": 5.78, "b": 11.81, "gamma": 75.8}}}, "values": {"surface_energy_J_per_m2": 0.36, "ionisation_energy_eV": 5.33, "electron_affinity_eV": 3.76, "ionisation_energy_hse06_eV": 5.7, "electron_affinity_hse06_eV": 3.34, "gap_at_face_eV": 0.93, "filled_surface_states_above_valence_top_eV": 0.51, "empty_surface_states_below_conduction_bottom_eV": 0.13, "tensile_surface_stress_averaged_over_directions_N_per_m": -0.2, "outer_atoms_move_out_from_slab_middle_A": {"S": -0.2}}, "ground_state": {"method": "r²SCAN+rVV10", "program": "dft", "energy_above_hull_meV_per_atom": 0, "magnetic_order": "none"}, "run_times": {"this_property": ["The learned potential PET-OMat, first guess at the structure, which DFT may not use (16 atoms): 10 s on 4 vCPUs (AMD EPYC).", "The learned potential PET-OMat, screening and relaxations of candidate slabs, 3 runs (at most 128 atoms): from 53 s (1 face) to 12 min (15 faces) on 16 vCPUs, summing to 14 min.", "r²SCAN+rVV10 relaxation in a fixed cell, 6 runs (cell with vacuum): from 12 s (16 atoms, 9 k-points, 5 steps) to 37 s (48 atoms, 6 k-points, 5 steps) on 16 vCPUs (AMD EPYC), summing to 2.7 min.", "r²SCAN+rVV10 single point, 6 runs: from 15 s (16 atoms, 32 k-points) to 34 s (32 atoms, 3 k-points, cell with vacuum) on 4 vCPUs (AMD EPYC), summing to 2.1 min.", "r²SCAN+rVV10 single point, 6 runs (cell with vacuum): from 14 s (32 atoms, 6 k-points) to 31 s (48 atoms, 8 k-points) on 16 vCPUs (AMD EPYC), summing to 2.0 min.", "r²SCAN+rVV10 single point with band energies, 3 runs (cell with vacuum): from 35 s (32 atoms, 12 k-points, bands at 29 k-points) to 50 s (48 atoms, 8 k-points, bands at 18 k-points) on 16 vCPUs (AMD EPYC), summing to 2.1 min.", "r²SCAN+rVV10 single point with band energies, 2 runs (16 atoms, bands at 1 k-point): 14 s (24 k-points) and 15 s (30 k-points) on 4 vCPUs (AMD EPYC).", "HSE06 single point with band energies (16 atoms, 30 k-points, bands at 1 k-point): 20 s on 16 vCPUs (AMD EPYC).", "HSE06 single point, 3 runs (cell with vacuum): from 19 s (16 atoms, 6 k-points) to 84 s (32 atoms, 6 k-points) on 16 vCPUs (AMD EPYC), summing to 2.4 min.", "Together these used 6.5 vCPU-hours.", "These runs were for 3 cuts of its faces together."]}}